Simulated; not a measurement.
{"formula": "La4NiSn8", "space_group": "Pmm2", "property": "electric field gradients and quadrupole couplings", "method": {"name": "r²SCAN", "program": "our DFT code", "known_error": "In our tests on 74 crystals, 83 quadrupole couplings of various elements lay typically 10% from the measured ones, and within 25% four times in five, though small ones can be far off."}, "notes": ["The gradients are for atoms at rest. Vzz is the tensor's principal value of largest size. A coupling is the size of eQVzz/h, for the isotope's tabulated quadrupole moment Q (Stone, IAEA, INDC(NDS)-0833, 2021). A site's number counts its element's sites in the structure's order.", "Spin–orbit coupling is left out, which can move the gradients at and beside Sn. In our tests it moved some heavy elements' by next to nothing, and Bi's in Bi₂Se₃ by over half.", "The gradient at Ni is less sure than the known error says. In our repeats of gradients over 0.3 × 10²¹ V/m² that passed our other checks, our DFT code's and VASP's sizes differed by over a quarter at 17 of 48 sites of Ni and 12 of 44 of Ir, against 4% of all others."], "caution": "Some of these results are doubtful; see the notes after them.", "structure": {"cell": {"a": 4.478, "b": 4.564, "c": 17.914}, "sites": [["La", "1a", 0, 0, 0], ["La", "1b", 0, 0.5, 0.5016], ["La", "1c", 0.5, 0, 0.2097], ["La", "1d", 0.5, 0.5, 0.7117], ["Ni", "1a", 0, 0, 0.7947], ["Sn", "1a", 0, 0, 0.3578], ["Sn", "1a", 0, 0, 0.6541], ["Sn", "1b", 0, 0.5, 0.1597], ["Sn", "1b", 0, 0.5, 0.8626], ["Sn", "1c", 0.5, 0, 0.5502], ["Sn", "1c", 0.5, 0, 0.8619], ["Sn", "1d", 0.5, 0.5, 0.0541], ["Sn", "1d", 0.5, 0.5, 0.3536]], "relaxed_in": "r²SCAN", "starting_structure": "a calculated one from the Alexandria database"}, "values": {"sites": {"La1": {"Vzz_1e21_V_per_m2": -3.5, "asymmetry": 0.56, "Vzz_axis": "along a", "isotope": "139La", "quadrupole_coupling_size_MHz": 17.4, "highest_NQR_line_MHz": 3.61}, "La2": {"Vzz_1e21_V_per_m2": -2.17, "asymmetry": 0.44, "Vzz_axis": "along a", "isotope": "139La", "quadrupole_coupling_size_MHz": 10.8, "highest_NQR_line_MHz": 2.27}, "La3": {"Vzz_1e21_V_per_m2": -2.36, "asymmetry": 0.32, "Vzz_axis": "along a", "isotope": "139La", "quadrupole_coupling_size_MHz": 11.7, "highest_NQR_line_MHz": 2.49}, "La4": {"Vzz_1e21_V_per_m2": -2.33, "asymmetry": 0.45, "Vzz_axis": "along a", "isotope": "139La", "quadrupole_coupling_size_MHz": 11.6, "highest_NQR_line_MHz": 2.43}, "Ni": {"Vzz_1e21_V_per_m2": 1.47, "asymmetry": 0.92, "isotope": "61Ni", "quadrupole_coupling_size_MHz": 5.78, "highest_NQR_line_MHz": 3.27}, "Sn1": {"Vzz_1e21_V_per_m2": -22.8, "asymmetry": 0.05}, "Sn2": {"Vzz_1e21_V_per_m2": -8.83, "asymmetry": 0.45}, "Sn3": {"Vzz_1e21_V_per_m2": -17.4, "asymmetry": 0.75}, "Sn4": {"Vzz_1e21_V_per_m2": 22.4, "asymmetry": 0.86}, "Sn5": {"Vzz_1e21_V_per_m2": -18.3, "asymmetry": 0.44}, "Sn6": {"Vzz_1e21_V_per_m2": 25.3, "asymmetry": 0.57}, "Sn7": {"Vzz_1e21_V_per_m2": -16.4, "asymmetry": 0.75}, "Sn8": {"Vzz_1e21_V_per_m2": -24.7, "asymmetry": 0.04}}}, "ground_state": {"method": "r²SCAN", "program": "our DFT code", "energy_above_hull_meV_per_atom": 13, "magnetic_order": "none"}, "notes_on_the_results": {"notes": ["At La3, a coarser mesh of k-points changes the gradient by 6%.", "At Ni, Sn1, Sn2, Sn3, Sn4, Sn5, Sn6, Sn7 and Sn8, a coarser mesh of k-points may change the gradient by up to a quarter, or by 0.04 × 10²¹ V/m² where it is small.", "Where the asymmetry is near 1, Vzz's sign and axis say little."]}, "run_times": {"this_property": ["Our DFT code, r²SCAN single point with electric field gradients, 2 runs (13 atoms): 24 s (252 k-points) and 44 s (504 k-points) on 16 vCPUs (AMD EPYC)."]}}